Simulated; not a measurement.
{"formula": "Ba2AlNbO6", "space_group": "Fm-3m", "property": "point defect", "of": {"defect": "O vacancy"}, "method": {"name": "r²SCAN supercell at one k-point, searched from several starting structures in PBEsol, corrected for its size, and set against HSE06's band edges", "program": "VASP 6.6.1, with our DFT code for the band edges and the permittivity, and pydefect 0.10.1 for the correction", "known_error": "Seven anion vacancies' levels were 0.6 eV from measured ones on average; formation energies were 0.5 eV off for Schottky and Frenkel pairs, nearly all in halides, and a like calculation of neutral oxygen vacancies was 0.8 eV off."}, "notes": ["Charges from +2 to −2 were calculated, in a supercell of 60 atoms whose images lie 9.8 Å apart. There, at one mean-value k-point, away from Γ, VASP relaxed twelve defect structures with PBEsol, and then, with r²SCAN, the best at each charge that the defect held. A relaxation stops, often at its first step in the second functional, once it is predicted to gain under 4 meV more in the first or 8 meV in the second, and that gain is counted. One that runs out of steps may have up to 50 meV left. The size correction (after Kumagai and Oba) uses a static permittivity of 28.", "The remaining notes are on the crystal's structure and ground state.", "In a wide-gap oxide of Ti, V, Nb, Ta, Mo or W, the gap in r²SCAN is typically 0 to 15% below the measured edge of absorption, by our tests."], "values": {"host_band_gap_eV": 4.49, "stable_charges": [2, 1, 0, -1], "transition_levels": [{"charges": "+2/+1", "above_valence_band_eV": 3.22, "below_conduction_band_eV": 1.26}, {"charges": "+1/0", "above_valence_band_eV": 3.89, "below_conduction_band_eV": 0.6}, {"charges": "0/-1", "above_valence_band_eV": 4.23, "below_conduction_band_eV": 0.25}], "formation_energy_with_fermi_level_at_valence_band_top_eV": {"+2": -4.82, "+1": -1.6, "0": 2.29, "-1": 6.53}, "formation_energy_with_fermi_level_in_mid_gap_eV": -0.33, "growth_for_these_energies": {"favours_the_defect": "most", "chemical_potentials_from_elements_at_0_K_eV": {"O": -4.38}, "in_equilibrium_with": ["the phases into which the crystal would decompose, in its place", "solid BaAl₂O₄ from the Materials Project", "solid Ba₅Nb₄O₁₅ from the Materials Project", "solid Ba₄AlNbO₈ (structure by analogy)", "solid Ba₇Nb₆O₂₁ (structure by analogy)"]}, "opposite_growth": {"chemical_potentials_from_elements_at_0_K_eV": {"O": -1.1}, "in_equilibrium_with": ["the phases into which the crystal would decompose, in its place", "O₂ gas at 1000 K and 1 bar"], "adds_to_formation_energy_eV": 3.28}, "unpaired_electrons": {"+2": 0, "+1": 1, "0": 2, "-1": 1}, "capture_of_a_carrier": {"charge_before": 1, "captures": "hole", "zero_phonon_line_eV": 3.22, "relaxation_energy_eV": 0.85, "mean_phonon_energy_meV": 64, "huang_rhys_factor": 13.3, "classical_barrier_to_nonradiative_capture_eV": 1.66, "emission_peak_if_radiative_eV": 2.37, "emission_width_at_300_K_eV": 0.6}}, "structure": {"cell": {"a": 7.976}, "sites": [["Ba", "8c", 0.25, 0.25, 0.25], ["Al", "4a", 0, 0, 0], ["Nb", "4b", 0.5, 0.5, 0.5], ["O", "24e", 0.2476, 0, 0]], "relaxed_in": "r²SCAN", "starting_structure": "a calculated one from the Alexandria database"}, "ground_state": {"method": "r²SCAN", "program": "our DFT code", "energy_above_hull_meV_per_atom": 10, "magnetic_order": "none"}, "notes_on_the_results": {"notes": ["Aligned by the mean electrostatic potential, HSE06's valence-band top lies 0.78 eV below r²SCAN's, and its conduction-band bottom 0.31 eV above r²SCAN's, whose gap is 3.40 eV with the supercell's settings. Unless it is said below, a deep level stays put while those edges move, so its depth changes by that edge's shift.", "At a charge of +2, its nearest Al (at first 1.97 Å away) moves about 0.25 Å outwards, and its nearest Nb (at first 2.01 Å away) moves about 0.25 Å outwards. At a charge of +1, with one unpaired electron and 44% of the atoms' spin on one Nb, its nearest Al (at first 1.97 Å away) moves about 0.2 Å outwards, and its nearest Nb (at first 2.01 Å away) moves about 0.15 Å outwards. At a charge of 0, with two unpaired electrons and 69% of the atoms' spin on one Nb, its nearest Al (at first 1.97 Å away) moves about 0.2 Å outwards, and its nearest Nb (at first 2.01 Å away) moves about 0.05 Å outwards. At a charge of −1, with one unpaired electron and 74% of the atoms' spin on one Nb, its nearest Al (at first 1.97 Å away) moves about 0.1 Å outwards, and its nearest Nb (at first 2.01 Å away) moves by under 0.05 Å on average.", "These energies put the crystal 10 meV per atom above its competing phases of other formulas, which is within the functional's error, so it is taken as level with them, which narrows the chemical potentials' range or fixes them.", "At a charge of +1 the defect can capture a hole from the valence-band top, which frees 3.22 eV. The atoms then move, by 1.6 amu^½ Å in mass-weighted distance, and give 0.85 eV to phonons, so the emission peaks at 2.37 eV. Of that relaxation, 0.34 eV is the correction for the cell's size, mostly for the ions' polarisation beyond it. The motion and its forces are only those within the cell. By the forces that set off that motion, the phonons' mean energy is 64 meV, and so the Huang–Rhys factor is 13. That makes the band 0.55 eV wide at half its height in the cold, and 0.60 eV at 300 K. The two states' parabolas cross 1.7 eV up, which is the classical barrier to capture without light. Any error in HSE06's gap passes into these energies. Stiff modes rule the phonons' mean energy, so the Huang–Rhys factor is a lower bound. The hole is taken from its band's edge, though by this method it first traps itself in this crystal, by 0.30 eV, which would lower the zero-phonon line by as much. In our tests in GaN, this method's emission peaks were 0.15 to 0.9 eV too low.", "O₂ is taken as no richer than at 1000 K and 1 bar, and all else is at 0 K. With the Fermi level less than 2.41 eV above the valence-band top its energy is below zero, so it would form until it had pushed the Fermi level back.", "The level (0/−1) lies inside r²SCAN's own conduction band, and would leave the gap if it moved with that edge to HSE06's. By this method, the last electron at a charge of −1 is bound hardly more deeply, if at all, than one that traps itself in the perfect crystal, which gains 0.45 eV with its self-interaction avoided. So it may belong or pass to the host, and that charge may not be stable. Each charge's spin was chosen at a k-point that splits degenerate levels, and in PBEsol unless another came close there, so a higher one may be the true one. In such a compound of Nb, HSE06's gap may be too wide as well as too narrow, and the levels' depths err with it. The edges' error also passes into the formation energies of charged states, and of those with a shallow or localised carrier."]}, "run_times": {"this_property": ["Our DFT code, r²SCAN single point (10 atoms, 4×4×4 k-mesh): 4 s on 4 vCPUs (AMD EPYC).", "Our DFT code, HSE06 single point (10 atoms, 4×4×4 k-mesh): 10 s on 16 vCPUs (AMD EPYC).", "Our DFT code, r²SCAN single point with band energies (10 atoms, 5×5×5 k-mesh, bands at 4 k-points): 6 s on 4 vCPUs (AMD EPYC).", "Our DFT code, r²SCAN DFPT Γ-point phonons, permittivity and Born charges with their ground state (10 atoms, 4×4×4 k-mesh, further k-points of its own for the field's response): 22 s on 4 vCPUs (AMD EPYC).", "pydefect, finite-size charge corrections, 13 runs: 1 to 3 s each on 4 vCPUs, summing to 29 s.", "Its runs, timed or not, include those on the perfect crystal, and any on an element, but not those behind its hull of competing phases."]}}